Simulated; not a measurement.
{"formula": "Sr3Pd2O6", "space_group": "C2/c", "property": "band gap", "method": {"name": "HSE06, without phonons or spin–orbit coupling, but for the values that name the coupling", "program": "dft", "known_error": "We have no test on such crystals, and in our tests on nine compounds of Pd, Pt or Ir without moments, none an oxide, fluoride or chloride, HSE06 missed the measured gap by 0.3 eV on average, either way."}, "notes": ["If this gap lies between the filled and the empty d levels of Pd, excitations within that shell can absorb light far below it."], "structure": {"cell": {"a": 9.382, "b": 9.823, "c": 6.738, "beta": 90.57}, "sites": [["Sr", "4e", 0, 0.0964, 0.25], ["Sr", "8f", 0.1849, 0.4254, 0.3735], ["Pd", "4c", 0.25, 0.25, 0], ["Pd", "4e", 0, 0.6836, 0.25], ["O", "8f", 0.0555, 0.331, 0.0436], ["O", "8f", 0.1532, 0.07, 0.933], ["O", "8f", 0.2168, 0.3158, 0.7187]], "relaxed_in": "r²SCAN", "starting_structure": "a guess, made by putting other elements into another crystal's structure, and relaxing or resizing it with learned potentials"}, "values": {"band_gap_eV": 3.2, "gap_type": "direct", "valence_top_at": "Γ", "conduction_bottom_at": "Γ", "least_direct_gap_eV": 3.2, "band_gap_with_spin_orbit_eV": 3.19}, "ground_state": {"method": "r²SCAN", "program": "dft", "energy_above_hull_meV_per_atom": 0, "band_gap_eV": 1.8, "magnetic_order": "none"}, "notes_on_the_results": {"notes": ["The gap with spin–orbit coupling is HSE06's, less the 0.01 eV that the coupling takes from the gap in r²SCAN on this structure."]}, "run_times": {"this_property": ["HSE06 single point with band energies (22 atoms, 32 k-points, bands at 1 k-point): 34 s on 16 vCPUs (AMD EPYC).", "r²SCAN+SOC single point with band energies (22 atoms, 32 k-points, with a search for the band edges over many further k-points): 26 s on 16 vCPUs (AMD EPYC).", "Together these used 16 vCPU-minutes.", "Of these, the runs added for a study of the band edges with spin–orbit coupling (methods run: r²SCAN+SOC) used 6.9 vCPU-minutes.", "A calculation may also rest on runs that weren't added for it."]}}